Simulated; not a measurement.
{"formula": "CsAgOsBr6", "space_group": "P312", "property": "orbital make-up of the electronic states", "method": {"name": "r²SCAN+rVV10, with Löwdin's projections of the states", "program": "our DFT code", "known_error": "In our tests on 61 crystals, our DFT code and VASP agreed within 0.05 eV on a centre and 1 point on a share nine times in ten, but another choice of orbitals often changes a share by 10 to 60% of itself, and typically moves a centre by 0.1 eV, or by 0.3 for an early metal's d and 0.7 for a metal's p."}, "notes": ["Our DFT code projects the states on free atoms' orbitals, made orthogonal by Löwdin's method, and our own script averages over energy, so counts and shares are approximate.", "A shell's centre is the mean energy of the middle 80% of its filled states, over all its element's atoms, and its marks are the means around their 10% and 90% points. Its count includes its share of the bonds, so a formally empty shell has one too.", "Energies are from the valence-band top, and states are counted down to −12 eV, or −17 for Cs 5p and Br 4p. A shell may have gaps between its marks, so its centre is a mean and needn't be a level. Weight in a distant band can pull a mark far out, and the centre too.", "The shares of the highest filled and the lowest empty state are means over any states that are degenerate with them. Those within 0.3 eV can differ, since a flatter band nearby can outweigh that state.", "The rest of the states lies in shells that aren't named, such as most elements' outer s, or in no orbital, as between the atoms. Most metals' empty p shells aren't projected on, so their neighbours' counts and shares take in part of that weight.", "The empty d shell of Cs isn't projected on, so the other atoms' shares take in part of that weight.", "These states are calculated without spin–orbit coupling, which would split Br 4p, Cs 5p and Os 5d, and could mix or swap the make-up of the band edges.", "The remaining notes are on the crystal's structure and ground state.", "The ground state's two gaps alone don't show whether spin–orbit coupling has inverted the bands.", "Without a U, the gap in r²SCAN+rVV10 of a compound with moments on an open d shell can be several times too narrow.", "With spin–orbit coupling a gap in r²SCAN+rVV10 is usually too narrow, unless the bands are inverted, so it needn't be nearer the real one than the gap without.", "The magnetic orders were compared without spin–orbit coupling, which is strong on Os, and can change which is lowest.", "r²SCAN+rVV10 can choose the wrong magnetic order, or give one to a crystal that really has none."], "caution": "The crystal's structure or ground state is in some doubt; see the notes after the results.", "structure": {"cell": {"a": 6.973, "c": 7.836}, "sites": [["Cs", "1a", 0, 0, 0], ["Ag", "1d", "1/3", "2/3", 0.5], ["Os", "1f", "2/3", "1/3", 0.5], ["Br", "6l", 0.3839, 0.0364, 0.6852]], "relaxed_in": "r²SCAN+rVV10", "starting_structure": "a calculated one from the Alexandria database"}, "values": {"filled_shells": {"Cs 5p": {"electrons_per_atom": 6.0, "centre_eV": -8.13, "lower_mark_eV": -8.2, "upper_mark_eV": -8.0}, "Ag 4d": {"electrons_per_atom": 9.9, "centre_eV": -2.48, "lower_mark_eV": -3.9, "upper_mark_eV": -0.8}, "Os 5d": {"electrons_per_atom": 6.3, "centre_eV": -3.28, "lower_mark_eV": -5.0, "upper_mark_eV": -0.4}, "Br 4p": {"electrons_per_atom": 5.4, "centre_eV": -2.9, "lower_mark_eV": -5.0, "upper_mark_eV": -1.0}}, "shares_within_0.3_eV_of_the_valence_band_top_percent": {"Os 5d": 56, "Br 4p": 36, "Ag 4d": 6, "the rest": 3}, "shares_within_0.3_eV_of_the_conduction_band_bottom_percent": {"Os 5d": 66, "Br 4p": 29, "Ag 4d": 2, "the rest": 3}, "shares_of_the_highest_filled_state_percent": {"Os 5d": 55, "Br 4p": 38, "Ag 4d": 6, "the rest": 2}, "shares_of_the_lowest_empty_state_percent": {"Os 5d": 65, "Br 4p": 29, "Ag 4d": 2, "the rest": 4}}, "ground_state": {"method": "r²SCAN+rVV10", "program": "our DFT code", "energy_above_hull_meV_per_atom": 97, "magnetic_order": "antiferromagnetic", "kind_of_order_is_decided_in_this_method": false}, "notes_on_the_results": {"notes": ["The highest energy at which Cs 5p holds most of the states is −8.10 eV, and the next band begins 2.30 eV above that.", "The remaining notes are on the crystal's structure and ground state.", "The magnetic order is undecided, since the lowest states are too close to rank with confidence.", "The gap depends on the order: in r²SCAN+rVV10 and on the same k-points, another state, with a net moment of 2.0 μB per formula unit, has a gap that is 0.05 eV narrower."]}, "run_times": {"this_property": ["Our DFT code, r²SCAN+rVV10 single point with density of states (18 atoms, 75 k-points, 324-point k-mesh for the density of states, spin-polarised): 2.1 min on 16 vCPUs (Intel Xeon)."]}}